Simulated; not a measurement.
{"formula": "ZrRuAs", "space_group": "P-62m", "property": "pair of antisites", "of": {"defect": "As and Ru on each other's sites", "charge": 0}, "method": {"name": "r²SCAN supercell, relaxed in a fixed cell", "program": "dft", "known_error": "It wasn't checked against measurement; in our tests larger cells changed it by up to 0.52 eV, and may change it by more where the two atoms aren't neighbours or leave their sites."}, "notes": ["Two nearby atoms of unlike elements, from among As, Ru and Zr, were exchanged in a supercell of 54 atoms that repeats every 10.3 Å, and all atoms were relaxed in the fixed cell.", "An element's sites are numbered in the order in which the structure lists them."], "caution": "The crystal's structure or ground state is in some doubt; see the notes after the results.", "structure": {"cell": {"a": 6.59, "c": 3.926}, "sites": [["Zr", "3f", 0.4182, 0, 0], ["Ru", "3g", 0.7559, 0, 0.5], ["As", "1a", 0, 0, 0], ["As", "2d", "1/3", "2/3", 0.5]], "relaxed_in": "r²SCAN", "starting_structure": "a calculated one from the Materials Project"}, "values": {"energy_to_exchange_two_nearby_atoms_eV": 2.28}, "ground_state": {"method": "r²SCAN", "program": "dft", "energy_above_hull_meV_per_atom": 7, "magnetic_order": "none"}, "notes_on_the_results": {"notes": ["The cheapest pair is As1–Ru (2.54 Å), whose exchange takes 2.28 eV.", "The mean distance to the atoms that were nearest to each site goes from 2.61 to 2.63 Å with Ru on As1's site (3 Zr, 5 Ru and 1 As, which end at 2.35 to 2.75 Å) and from 2.62 to 2.65 Å with As on Ru's site (3 Ru and 3 As, which end at 2.35 to 2.91 Å). Those atoms are each site's nearest before the swap, and needn't be so afterwards.", "A learned potential (PET-OMat) gave DFT its first guesses, and found no other low minimum by pushing the atoms around this pair, leaving aside any in which it goes back. Also relaxed: Ru–Zr (2.97 Å), 0.73 eV higher; As2–Ru (2.54 Å), 0.81 eV higher; Ru–Zr (3.10 Å), 0.85 eV higher; As1–Zr (2.76 Å), 0.92 eV higher. That comparison is only on the relaxation's coarser k-points. A further pair was relaxed only with that potential, which puts As2–Zr (2.79 Å) higher, though it can misrank them.", "The remaining notes are on the crystal's structure and ground state.", "The crystal lies 7 meV per atom above another structure of this formula, one built by analogy with a form of ZrRuP, in space group Pnma."]}, "run_times": {"this_property": ["The learned potential PET-OMat, relaxations of a supercell with an antisite pair (54 atoms, 6 defect positions): 41 s on 16 vCPUs (AMD EPYC).", "r²SCAN relaxation in a fixed cell, 6 runs (54 atoms, 3×3×3 k-mesh): from 66 s (7 steps) to 2.4 min (9 steps) on 16 vCPUs (AMD EPYC), summing to 9.8 min.", "r²SCAN single point, 13 runs: from 36 s (9 atoms, 1,050 k-points) to 3.4 min (54 atoms, 175 k-points) on 16 vCPUs (AMD EPYC), summing to 27 min.", "r²SCAN single point (9 atoms, 162 k-points): 12 s on 4 vCPUs (AMD EPYC).", "Together these used 10 vCPU-hours.", "Its runs, timed or not, include those on the perfect crystal."]}}